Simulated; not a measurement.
{"formula": "Li2Fe3SbO8", "space_group": "P6_3mc", "property": "relaxed structure and formation energy", "method": {"name": "r²SCAN+U (U = 2.5 eV on Fe)", "program": "dft", "known_error": "On oxides and halides with a U in our tests, it missed measured formation enthalpies by 0.03 eV per atom and volumes by 1% on average. Its competing phases and elements may have used any of our builds. Put on one zero, their energies agreed within 0.13 meV per atom in nine of ten, but about one magnetic run in fifty ended in another state."}, "notes": ["A learned potential took the relaxation's first steps, and DFT finished it. No distortion of lower symmetry was looked for, except any that an order of spins or orbitals brings, so the crystal may be unstable against one.", "The values with spin–orbit coupling rest on a further run, with no atom moved and the spins started along c. All the others leave it out.", "The hull is built from a list of measured and predicted phases of these elements, in the same method. Most of those were relaxed by a learned potential and then loosely by DFT, which in a few left the potential's cell as it was.", "The energies of the metals with a U, and of O₂, F₂ and Cl₂, each have a shift that is fitted to measured formation enthalpies.", "A label such as Li1 counts that element's sites, in the structure's order.", "The formation energy is relative to bcc Li, Fe's fitted energy, rhombohedral Sb and O₂'s fitted energy.", "The relaxed crystal is itself among the listed phases, one from the Materials Project.", "Its gap is called direct or indirect in the zone of the magnetic cell, which is twice as large as the crystal's primitive cell and folds its bands.", "In our tests on oxides, the gap in r²SCAN with a U missed measured ones by 0.5 eV on average, and was about as often too wide as too narrow.", "r²SCAN+U can choose the wrong magnetic order, or give one to a crystal that really has none."], "caution": "Some of these results are doubtful; see the notes after them.", "structure": {"cell": {"a": 5.939, "c": 9.628}, "sites": [["Li", "2a", 0, 0, 0], ["Li", "2b", "1/3", "2/3", 0.0848], ["Fe", "6c", 0.1704, 0.8296, 0.7752], ["Sb", "2b", "1/3", "2/3", 0.5014], ["O", "2a", 0, 0, 0.187], ["O", "2b", "1/3", "2/3", 0.8831], ["O", "6c", 0.1681, 0.8319, 0.3939], ["O", "6c", 0.4813, 0.5187, 0.6412]], "relaxed_in": "r²SCAN+U (U = 2.5 eV on Fe)", "before_relaxation": {"source": "a calculated one from the Materials Project", "space_group": "P6_3mc", "cell": {"a": 6.006, "c": 9.779}, "sites": [["Li", "2a", 0, 0, 0], ["Li", "2b", "1/3", "2/3", 0.0858], ["Fe", "6c", 0.1703, 0.8297, 0.7754], ["Sb", "2b", "1/3", "2/3", 0.5024], ["O", "2a", 0, 0, 0.1862], ["O", "2b", "1/3", "2/3", 0.8816], ["O", "6c", 0.1677, 0.8323, 0.3933], ["O", "6c", 0.4817, 0.5183, 0.6415]]}}, "values": {"formation_energy_eV_per_atom": -1.852, "energy_above_hull_meV_per_atom": 16, "band_gap_eV": 2.0, "gap_is_direct": true, "least_direct_gap_eV": 2.0, "density_g_per_cm3": 4.87, "volume_Å3_per_atom": 10.5, "magnetic_order": "antiferromagnetic", "kind_of_order_is_decided_in_this_method": true, "net_moment_μB_per_formula_unit": 0.0, "formation_energy_with_spin_orbit_eV_per_atom": -1.849, "band_gap_with_spin_orbit_eV": 2.0, "dimensions_of_bonding": 3, "is_polar": true, "nearest_neighbours_Å": {"Li–O": 1.8, "Fe–O": 1.95, "Sb–O": 1.99}, "neighbours": {"Li1 and Li2": "4 O at 1.80 to 2.01 Å [LiO₄ tetrahedron, uneven bonds, angles 96 to 121°]", "Fe": "6 O at 1.95 to 2.08 Å [FeO₆ octahedron, angles 80 to 97°]", "Sb": "6 O (3 at 1.99 and 3 at 2.03 Å) [SbO₆ octahedron, angles 81 to 95°]", "O1 and O2": "1 Li at 1.80 to 1.94 Å and 3 Fe at 1.95 to 1.97 Å", "O3 and O4": "1 Sb at 1.99 to 2.03 Å, 1 Li at 1.98 to 2.01 Å and 2 Fe at 2.06 to 2.08 Å"}, "shortest_distances_of_other_pairs_Å": {"Li–Fe": 2.79, "Fe–Fe": 2.9, "Fe–Sb": 3.12, "Li–Sb": 3.43, "Li–Li": 3.52}, "lowest_mixture_of_other_formulas": [{"formula": "LiFe5O8", "space_group": "P4_332", "share_of_atoms": 0.571, "formation_energy_eV_per_atom": -1.789, "structure_is_from": "the Materials Project"}, {"formula": "LiSbO3", "space_group": "Pnna", "share_of_atoms": 0.306, "formation_energy_eV_per_atom": -1.942, "structure_is_from": "the Materials Project"}, {"formula": "Li4FeSbO6", "space_group": "C2", "share_of_atoms": 0.122, "formation_energy_eV_per_atom": -2.055, "structure_is_from": "OQMD"}], "energy_above_that_mixture_meV_per_atom": 16}, "notes_on_the_results": {"notes": ["Through its 4 O, Li1 shares edges with 3 Fe, and corners with 3 Fe and 3 Sb. Through its 4 O, Li2 shares corners with 9 Fe and 3 Sb. Through its 6 O, Fe shares edges with 1 Li, 4 Fe and 1 Sb, and corners with 4 Li and 2 Sb. Through its 6 O, Sb shares edges with 3 Fe, and corners with 6 Li and 6 Fe.", "Another structure of this formula, one from the Materials Project in space group P4_332, lies 15 meV per atom above the crystal.", "In its magnetic order, a distortion shifts atoms by up to 0.01 Å, which is averaged out in the structure that is given.", "Occupations of the d shells' natural orbitals, out of 1 for each spin, with U = 2.5 eV on Fe: Fe, majority 1.00 × 3, 0.99 × 2 and minority 0.29, 0.25, 0.09, 0.08, 0.07."]}, "run_times": {"relaxation_and_ground_state": ["The learned potential PET-OMat, first guess at the structure, which DFT may not use (28 atoms): 8 s on 4 vCPUs (Intel Xeon).", "r²SCAN+U single point, 17 runs: from 8 s (28 atoms, 32 k-points, light settings) to 3.0 min (56 atoms, 72 k-points, spin-polarised) on 4 vCPUs, summing to 15 min.", "r²SCAN+U single point (28 atoms, 48 k-points, spin-polarised): 4 s on one H100 GPU.", "r²SCAN+U relaxation, 4 runs (spin-polarised): from 46 s (28 atoms, 48 k-points, 5 steps) to 3.4 min (56 atoms, 16 k-points, 5 steps) on 4 vCPUs (Intel Xeon), summing to 8.1 min.", "r²SCAN+U search for the lowest filling of the orbitals (28 atoms, 18 k-points, spin-polarised, light settings): 92 s on 4 vCPUs (Intel Xeon 6975P-C).", "r²SCAN+U single point with band energies (56 atoms, 72 k-points, bands at 55 k-points, spin-polarised): 3.0 min on 16 vCPUs (AMD EPYC).", "r²SCAN+U single point with band energies, 2 runs (56 atoms, spin-polarised): 84 s (12 k-points, bands at 12 k-points) and 9.5 min (72 k-points, bands at 15 k-points) on 4 vCPUs (Intel Xeon).", "r²SCAN+U+SOC single point with band energies (56 atoms, 12 k-points, bands at 12 k-points): 5 s on one H100 GPU.", "Together these used 3.2 vCPU-hours and 9 s of an H100."]}}